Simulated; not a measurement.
{"formula": "V5Ru6Ga", "space_group": "Cmmm", "property": "Mössbauer parameters", "of": {"nucleus": "99Ru"}, "method": {"name": "r²SCAN", "program": "dft", "known_error": "In our tests its isomer shifts missed 11 measured ones by 0.06 mm/s on average, of a range of 1.9."}, "notes": ["The parameters are for atoms at rest. Velocities are for the γ ray of 89.4 keV. The coupling is eQVzz, for the excited level's tabulated quadrupole moment Q of +231 mb (Stone, IAEA, INDC(NDS)-0833, 2021). A site's number counts its element's sites in the structure's order.", "The hyperfine field rests on the calculated magnetic order, leaves out its orbital and dipolar parts, which can be as large, and isn't given as a value. In our tests on two oxides, with parallel spins, it was 0.9 and 2.9 times the measured one.", "The isomer shift is against Ru metal, from the density at the nucleus by a straight line that is fitted to the measured shifts of 11 sites. Four of those are complex ions, which we calculated in salts of our own choice. We haven't compared this nucleus's calculated couplings with measured ones.", "The gradients are those of the magnetic state, whose order, uneven filling of the orbitals or slight distortion can give a site a gradient or an asymmetry that the structure's symmetry forbids.", "The remaining notes are on the crystal's structure and ground state.", "r²SCAN can give a metal moments that are too large, or that the real one lacks, and can choose the wrong order."], "values": {"sites": {"Ru1": {"isomer_shift_mm_per_s": -0.13, "quadrupole_coupling_mm_per_s": -0.04, "Vzz_1e21_V_per_m2": -0.49, "asymmetry": 0.5, "Vzz_axis": "along a", "contact_hyperfine_field_T": null}, "Ru2": {"isomer_shift_mm_per_s": -0.01, "quadrupole_coupling_mm_per_s": 0.03, "Vzz_1e21_V_per_m2": 0.43, "asymmetry": 0.42, "Vzz_axis": "along a", "contact_hyperfine_field_T": null}}, "mean_isomer_shift_mm_per_s": -0.05}, "structure": {"cell": {"a": 4.213, "b": 12.733, "c": 5.988}, "sites": [["V", "2a", 0, 0, 0], ["V", "4i", 0, 0.3294, 0], ["V", "4j", 0, 0.3351, 0.5], ["Ru", "4l", 0, 0.5, 0.2483], ["Ru", "8n", 0, 0.166, 0.2527], ["Ga", "2d", 0, 0, 0.5]], "relaxed_in": "r²SCAN", "starting_structure": "a calculated one from the Alexandria database"}, "ground_state": {"method": "r²SCAN", "program": "dft", "energy_above_hull_meV_per_atom": 15, "magnetic_order": "ferromagnetic"}, "notes_on_the_results": {"notes": ["At Ru1 the calculation gives a contact hyperfine field of −2.7 T, counted as positive along the crystal's net spin moment.", "At Ru2 the calculation gives a contact hyperfine field of −1.8 T, counted as positive along the crystal's net spin moment.", "By Löwdin's projections, Ru1's d orbitals hold 7.40 electrons, and dxy + dx²−y² − (dxz + dyz)/2 − dz² is −0.04, with z along the axis of Vzz; Ru2's d orbitals hold 7.36 electrons, and dxy + dx²−y² − (dxz + dyz)/2 − dz² is +0.02, with z along the axis of Vzz. These counts move charge from anions to cations, so they compare only between sites with like neighbours, and to about 0.03 electron. A positive imbalance makes Vzz more positive, but uneven p orbitals, which aren't counted, often outweigh it."]}, "run_times": {"this_property": ["r²SCAN single point with electric field gradients, 2 runs (12 atoms, spin-polarised): 37 s (540 k-points) and 77 s (1,152 k-points) on 16 vCPUs (AMD EPYC).", "r²SCAN single point (12 atoms, 576 k-points, spin-polarised): 53 s on 16 vCPUs (AMD EPYC).", "Together these used 45 vCPU-minutes."]}}